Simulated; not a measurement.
{"series": "MoF5*, on the clean faces of conductors", "what_changes": "the face", "about": "These values are gathered from the members' own records, and the series may have further members that aren't given here. A pair of members is compared in the methods that have both. The methods disagree on it if two put it in opposite orders, each by more than any stated margin, and it's otherwise too close to tell if one is within that margin. Signs are counted likewise. A percentage is null where the mean size is within the margin. Agreement between methods doesn't show that they're right.", "quantities": [{"quantity": "the energy of MoF5(g) → MoF5*, in eV", "methods_and_checks": ["Plane-wave PAW DFT. rev-vdW-DF2 made the structures and vibrations, from starts that learned potentials proposed, and r²SCAN+rVV10, optB88-vdW and RPBE are single points on those structures. optB88-vdW is close kin to rev-vdW-DF2, so their agreement shows little, and RPBE has no dispersion, so it binds large fragments too weakly. A star marks what is adsorbed. Each fragment is alone in its cell on a clean face, where a film that grows is crowded and rough. Energies are electronic, with no zero-point energy unless they say so. Against 9 binding energies of H, O and small molecules on Ru, Rh and Ir, derived from measurements, the mean absolute error was 0.33 eV (29% of the mean size) in rev-vdW-DF2, 0.49 (43%) in r²SCAN+rVV10, 0.33 (29%) in optB88-vdW and 0.29 (25%) in RPBE. In rev-vdW-DF2, all of them were too strong. RPBE's error is mostly that of NH₃ and two alkanes, which it binds too weakly or not at all. In rev-vdW-DF2, 7 differences between them of over 0.2 eV (0.61 on average) were 25% off, and 100% had the right sign. So rev-vdW-DF2 missed our pass mark (0.2 eV and 25%, with differences under 50% off and 85% right in sign). Trends between faces are barely tested. No measured case had a halogen, a precursor or a large ligand, or was on Mo or a compound. In all 26 whole reactions that were checked against tabulated enthalpies (of metal halides, carbonyls and RuO₄), all four methods put the way from the gaseous precursor to the film too far uphill, by a mean 1.6 to 1.9 eV a molecule (47% to 57% of the mean size). Their spread doesn't show this error, and how it's shared among the steps is unknown."], "members": [{"member": "Mo(110)", "note": "In DFT 4 of its 5 starts didn't stay whole, and the lowest of those became MoF4* + F*, so this minimum may be a high and short-lived one, whose energy is no guide to how strongly the face binds it.", "rev-vdW-DF2": -4.0, "r²SCAN+rVV10": -4.52, "optB88-vdW": -4.08, "RPBE": -2.62}, {"member": "Mo(111)", "note": "In DFT 2 of its 5 starts didn't stay whole, and the lowest of those became MoF3* + 2 F*, so this minimum may be a high and short-lived one, whose energy is no guide to how strongly the face binds it.", "rev-vdW-DF2": -4.95, "r²SCAN+rVV10": -5.63, "optB88-vdW": -5.0, "RPBE": -3.46}, {"member": "Mo(321)", "note": "In DFT 1 of its 2 starts didn't stay whole, and the lowest of those became MoF2* + 3 F*, so this minimum may be a high and short-lived one, whose energy is no guide to how strongly the face binds it.", "rev-vdW-DF2": -4.74, "r²SCAN+rVV10": -5.25, "optB88-vdW": -4.81, "RPBE": -3.26}, {"member": "Mo₃Si(110)", "note": "In DFT 1 of its 4 starts didn't stay whole, and the lowest of those became MoF4* + F*, so this minimum may be a high and short-lived one, whose energy is no guide to how strongly the face binds it.", "rev-vdW-DF2": -2.89, "r²SCAN+rVV10": -3.13, "optB88-vdW": -2.91, "RPBE": -1.48}, {"member": "Mo₅Si₃(110)", "note": "In DFT 1 of its 5 starts didn't stay whole, and the lowest of those became MoF4* + F*, so this minimum may be a high and short-lived one, whose energy is no guide to how strongly the face binds it.", "rev-vdW-DF2": -2.6, "r²SCAN+rVV10": -2.86, "optB88-vdW": -2.7, "RPBE": -1.17}, {"member": "hexagonal MoSi₂(10-11)", "note": "It moves an atom of the slab by 1.09 Å, so it doesn't simply lie on the face as that was cut.", "rev-vdW-DF2": -2.34, "r²SCAN+rVV10": -2.96, "optB88-vdW": -2.46, "RPBE": -0.93}, {"member": "tetragonal MoSi₂(110)", "rev-vdW-DF2": -3.5, "r²SCAN+rVV10": -3.69, "optB88-vdW": -3.57, "RPBE": -2.13}, {"member": "tetragonal MoSi₂(112)", "rev-vdW-DF2": -2.75, "r²SCAN+rVV10": -3.41, "optB88-vdW": -2.87, "RPBE": -1.73}, {"member": "β-Mo₂N(001)", "note": "It has a moment in r²SCAN+rVV10 that differs from rev-vdW-DF2's by over 2 μB, so that energy may include the slab's own magnetism.", "rev-vdW-DF2": -5.48, "r²SCAN+rVV10": -6.39, "optB88-vdW": -5.56, "RPBE": -3.96}], "agreement": {"margin": 0.05, "all methods but RPBE": {"on_each_member's_sign": {"agree": 9, "disagree": 0}, "on_each_pair's_order": {"agree": 34, "disagree": 2}}, "all methods": {"on_each_member's_sign": {"agree": 9, "disagree": 0}, "on_each_pair's_order": {"agree": 34, "disagree": 2}}, "r²SCAN+rVV10 against rev-vdW-DF2": {"on_each_member's_sign": {"agree": 9, "disagree": 0}, "on_each_pair's_order": {"agree": 34, "disagree": 2}, "mean_difference": -0.51, "mean_absolute_difference_as_percent_of_the_mean_size": 13.8, "mean_absolute_difference_in_changes_between_members_as_percent_of_their_mean_size": 20.7}, "optB88-vdW against rev-vdW-DF2": {"on_each_member's_sign": {"agree": 9, "disagree": 0}, "on_each_pair's_order": {"agree": 35, "disagree": 0, "too_close_to_tell": 1}, "mean_difference": -0.0789, "mean_absolute_difference_as_percent_of_the_mean_size": 2.1, "mean_absolute_difference_in_changes_between_members_as_percent_of_their_mean_size": 2.8}, "RPBE against rev-vdW-DF2": {"on_each_member's_sign": {"agree": 9, "disagree": 0}, "on_each_pair's_order": {"agree": 35, "disagree": 1}, "mean_difference": 1.39, "mean_absolute_difference_as_percent_of_the_mean_size": 37.6, "mean_absolute_difference_in_changes_between_members_as_percent_of_their_mean_size": 10.4}}}]}